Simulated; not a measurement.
{"material": "amorphous SiO₂/largely crystalline HfO₂ with an oxide layer of La, at 10.9×10¹⁴ cations/cm²", "family": "thinner and thicker dipole layers between amorphous silica and largely crystalline hafnia", "design": {"dopant": "La", "codopant": null, "share": 50, "cations": 12}, "added_cations_1e14_per_cm2": {"La": 10.88}, "method": "Learned potentials made this structure. NEP89 quenched the two films, and PET-MAD relaxed them, and then, with every mass set to 25 u, melted the middle of the stack at 5000 K, held it at 3200 K for 4.5 ps, cooled it to 1400 K in 9 ps and then to 100 K, and relaxed it. r²SCAN at 500 eV (PAW, Γ point, dipole correction) then relaxed it for up to 12 steps, towards 0.12 eV/Å. Atoms tagged 0 stayed where the potentials put them, and those tagged 2 moved as one body. The undoped stacks' and crystalline oxides' values were calculated beforehand in the DFT code, with the same PAW files. A threshold shift is the vacuum step of a blank, which is the same stack with a layer of HfO₂, less this stack's. The blank's layer has as many cations as this one. What HSE06 adds to the blank is taken from a blank with eight. No cell was tested for whether bonds still join the silica to the hafnia.", "check_against_measurements": "At this dose the method failed its check. With La, Al and Y, mean shifts from the blank were 0.37 V off, where predicting no shift gives 0.29, though the three came out in the measured order. From the stack with no layer, which wasn't the check's zero, they were 0.20 V off. The measured values were interpolated or scaled from other doses, and the other elements and quantities are unchecked at this one. Measured with La alone, in other stacks: −55 mV for each 10¹⁴/cm² (Suarez-Segovia et al., IEEE Electron Device Letters), and −0.35 V from a cap of unknown dose (Sato et al., VLSI Symposium 2008).", "limits": "There is no silicon channel, gate metal or fixed charge, and the layer was put at the interface by hand. The potentials have no explicit long-range electrostatics. PET-MAD's energies favour large dipoles more than r²SCAN's do, so it probably exaggerates differences between layers. The slab's free faces can set its gap. The melt's height is fixed by an assumed volume for each oxide, which the added thickness mostly repeats.", "note": "This is one small glass. Its step scatters from glass to glass by 0.6 to 1.2 V, depending on the layer, so only the mean of many is a prediction. A state's shares are as the DFT code divides it among the atoms, and another division would give other shares.", "zero_of_the_shifts": "The blank only adds HfO₂ to HfO₂, which should shift nothing, yet its vacuum step lies 0.41 ± 0.05 V from that of the stack with no layer, for an unknown cause. So the zero of these shifts is unsure by about that much, and those from the blank were mostly more negative than the measured ones.", "threshold_shift_of_all_cells_V": {"mean": -0.911, "standard_error": 0.063, "cells": 128, "mean_from_the_stack_with_no_layer": -0.501}, "r2SCAN": {"vacuum_step_hafnia_less_silica_eV": -1.159, "slab_gap_eV": 3.937, "highest_filled_state_shares": {"O": 0.93, "Si": 0.0, "Hf": 0.02, "La": 0.05}, "lowest_empty_state_shares": {"O": 0.39, "Si": 0.0, "Hf": 0.6, "La": 0.0}, "threshold_shift_V": -0.497, "largest_force_left_eV_per_angstrom": 0.226, "dopants": {"La": {"effective_coordination_number": 5.24, "oxygen_bond_angstrom": 2.417, "share_of_its_oxygens_on_Si": 0.34, "share_of_its_oxygens_on_Hf": 0.59}}, "Si_O_Si_bridges": 42, "oxygens_on_one_Si": 12, "O_O_bonds": 0}, "structure_from_the_learned_potentials": {"cell_angstrom": [10.5, 10.5, 31.0], "elements": "O Si O O Si O O O O O O O Si Si O O Si Si O O Si O O O O O O Si Si O Si Si O Si Si Si O Si O O O Si Si O O O O O Si Si O O Si Si O O O O O O Si O O O O Si O O O O Si O O O O Hf O O Hf O O O O O O O Hf O O O O O O Hf O O O O Hf O O O Hf Hf O O Hf Hf O O O O O O O O Hf O Hf O Hf Hf O Hf O Hf O Hf O Hf Hf O Hf O O Hf O Hf Hf O O Hf O Hf La La La O O O La La O La O La La La O O O O O La O La O O O O La O O O", "tags": "111010100010011100000100100111111011000101011111000100100001010010110010122222112211112221212122112212111122211111121222122221212111212122211211111111111111111111111111111111", "positions_angstrom": [[1.767, 4.708, 9.956], [4.171, 8.941, 17.082], [9.725, 3.991, 9.833], [10.174, 3.996, 5.176], [4.487, 2.162, 11.075], [6.128, 1.006, 5.654], [5.738, 1.84, 10.108], [4.032, 7.667, 8.278], [0.287, 7.834, 7.492], [8.171, 8.088, 7.842], [5.238, 8.648, 12.507], [9.475, 1.37, 5.567], [5.433, 10.312, 6.548], [3.293, 4.284, 9.496], [10.056, 8.409, 9.8], [0.201, 6.815, 15.297], [9.619, 8.668, 8.242], [2.504, 10.096, 6.81], [2.319, 4.42, 5.555], [2.261, 8.677, 6.008], [0.765, 8.012, 5.948], [6.926, 6.999, 9.904], [1.303, 0.606, 6.437], [10.314, 9.224, 5.337], [10.485, 3.994, 12.147], [5.412, 8.695, 6.231], [7.575, 3.194, 5.478], [1.195, 4.939, 11.447], [5.174, 9.924, 11.546], [4.367, 5.237, 10.194], [3.719, 4.061, 13.252], [8.053, 0.918, 11.186], [8.553, 5.315, 16.98], [4.936, 7.294, 6.973], [9.944, 9.544, 12.816], [9.008, 3.914, 11.301], [6.409, 2.52, 7.781], [6.594, 1.3, 8.842], [6.242, 6.45, 7.42], [3.34, 2.733, 10.092], [8.523, 5.543, 8.4], [0.763, 7.921, 10.784], [10.264, 0.127, 6.221], [7.998, 0.922, 9.558], [0.067, 10.265, 14.102], [5.015, 7.81, 17.968], [8.058, 5.062, 11.896], [4.507, 5.319, 13.868], [9.132, 2.937, 5.885], [0.816, 5.0, 5.808], [6.099, 10.469, 8.031], [2.266, 7.956, 10.19], [6.217, 2.586, 6.155], [9.75, 4.507, 8.274], [3.586, 0.714, 22.027], [9.269, 3.171, 7.489], [0.504, 5.069, 7.406], [4.152, 6.164, 6.097], [0.719, 6.55, 5.244], [4.558, 9.393, 10.134], [3.755, 4.588, 6.327], [2.392, 4.693, 12.493], [2.544, 9.824, 8.402], [3.454, 4.271, 7.891], [0.725, 8.9, 12.051], [7.463, 6.754, 8.413], [4.227, 0.75, 11.872], [6.743, 0.054, 11.726], [3.888, 0.28, 6.407], [4.923, 3.544, 5.829], [3.359, 8.727, 9.271], [9.679, 10.195, 7.684], [9.08, 7.691, 22.07], [2.719, 2.438, 23.804], [10.493, 2.429, 23.998], [4.123, 7.679, 24.294], [2.751, 0.681, 25.755], [8.003, 0.681, 25.755], [7.664, 9.454, 21.566], [0.065, 3.88, 18.385], [10.487, 5.926, 24.003], [7.997, 4.18, 25.77], [10.147, 7.455, 17.812], [4.82, 8.606, 15.608], [2.691, 2.813, 17.691], [0.509, 6.424, 11.428], [9.37, 4.176, 24.294], [2.747, 4.178, 25.764], [0.312, 0.674, 25.813], [4.821, 4.739, 17.525], [2.711, 5.924, 23.807], [1.732, 4.736, 20.541], [7.96, 5.924, 23.808], [0.134, 5.55, 16.917], [7.97, 2.44, 23.808], [10.494, 9.424, 23.995], [6.217, 2.15, 18.102], [1.598, 7.486, 21.631], [1.461, 2.429, 25.386], [8.0, 7.677, 25.759], [8.428, 9.368, 16.34], [5.559, 7.684, 25.824], [7.803, 6.005, 21.56], [10.183, 0.717, 20.267], [6.836, 4.141, 21.137], [8.984, 9.598, 20.027], [4.123, 4.18, 24.293], [6.712, 2.432, 25.391], [5.24, 9.428, 24.002], [9.276, 5.688, 20.152], [9.146, 0.706, 22.129], [0.685, 3.956, 15.733], [1.824, 1.086, 15.86], [1.135, 9.938, 20.671], [3.774, 4.191, 22.275], [0.309, 7.677, 25.819], [5.272, 7.686, 20.146], [5.563, 0.68, 25.816], [9.375, 7.675, 24.291], [5.556, 4.18, 25.823], [2.698, 9.264, 21.679], [4.129, 0.682, 24.29], [2.748, 7.677, 25.761], [6.707, 5.929, 25.394], [5.244, 2.433, 24.001], [7.75, 2.46, 21.763], [5.236, 5.932, 24.008], [10.335, 3.99, 20.389], [2.718, 9.427, 23.806], [2.918, 5.969, 21.702], [3.245, 4.441, 18.746], [2.147, 5.658, 17.568], [1.46, 9.424, 25.386], [0.917, 2.258, 20.986], [7.97, 9.427, 23.807], [0.785, 2.34, 17.148], [0.306, 4.176, 25.82], [9.38, 0.676, 24.289], [6.71, 9.429, 25.388], [6.612, 0.833, 21.566], [9.244, 4.1, 22.189], [1.456, 5.924, 25.39], [6.864, 6.424, 19.575], [2.786, 2.545, 21.651], [5.787, 6.222, 11.582], [8.963, 6.248, 13.967], [3.888, 6.311, 15.988], [10.461, 0.808, 18.251], [4.042, 5.975, 20.03], [3.179, 2.934, 14.254], [6.707, 9.287, 14.372], [10.478, 7.774, 20.081], [6.592, 7.654, 21.785], [6.998, 4.25, 18.62], [4.765, 3.325, 12.187], [7.982, 1.027, 16.947], [7.665, 7.473, 17.378], [0.758, 2.12, 14.084], [2.634, 8.433, 16.879], [3.847, 2.816, 20.028], [4.343, 10.463, 17.54], [8.812, 8.452, 13.164], [3.804, 9.172, 20.068], [4.281, 1.842, 16.143], [9.347, 0.199, 11.813], [5.044, 0.728, 19.704], [9.713, 1.88, 15.821], [6.472, 9.327, 19.85], [4.06, 7.658, 22.151], [8.286, 2.48, 11.624], [0.481, 9.208, 16.261], [6.325, 0.884, 15.351], [7.2, 7.034, 15.037], [8.85, 2.457, 20.032]]}, "structure_after_r2SCAN": {"cell_angstrom": [10.5, 10.5, 31.0], "elements": "O Si O O Si O O O O O O O Si Si O O Si Si O O Si O O O O O O Si Si O Si Si O Si Si Si O Si O O O Si Si O O O O O Si Si O O Si Si O O O O O O Si O O O O Si O O O O Si O O O O Hf O O Hf O O O O O O O Hf O O O O O O Hf O O O O Hf O O O Hf Hf O O Hf Hf O O O O O O O O Hf O Hf O Hf Hf O Hf O Hf O Hf O Hf Hf O Hf O O Hf O Hf Hf O O Hf O Hf La La La O O O La La O La O La La La O O O O O La O La O O O O La O O O", "tags": "111010100010011100000100100111111011000101011111000100100001010010110010122222112211112221212122112212111122211111121222122221212111212122211211111111111111111111111111111111", "positions_angstrom": [[1.808, 4.729, 9.96], [4.334, 9.21, 17.186], [9.732, 4.02, 9.841], [10.174, 3.996, 5.176], [4.518, 2.173, 11.073], [6.128, 1.006, 5.654], [5.751, 1.856, 10.096], [4.032, 7.667, 8.278], [0.287, 7.834, 7.492], [8.171, 8.088, 7.842], [5.311, 8.676, 12.543], [9.475, 1.37, 5.567], [5.433, 10.312, 6.548], [3.326, 4.294, 9.503], [10.062, 8.406, 9.797], [0.382, 7.043, 15.195], [9.619, 8.668, 8.242], [2.504, 10.096, 6.81], [2.319, 4.42, 5.555], [2.261, 8.677, 6.008], [0.765, 8.012, 5.948], [6.961, 7.036, 9.9], [1.303, 0.606, 6.437], [10.314, 9.224, 5.337], [10.577, 3.974, 12.128], [5.412, 8.695, 6.231], [7.575, 3.194, 5.478], [1.255, 4.968, 11.456], [5.204, 9.931, 11.557], [4.42, 5.234, 10.178], [3.824, 4.114, 13.208], [8.089, 0.937, 11.174], [8.92, 5.619, 16.758], [4.936, 7.294, 6.973], [10.005, 9.601, 12.85], [9.074, 3.938, 11.339], [6.409, 2.52, 7.781], [6.594, 1.3, 8.842], [6.242, 6.45, 7.42], [3.353, 2.74, 10.111], [8.523, 5.543, 8.4], [0.767, 7.928, 10.792], [10.264, 0.127, 6.221], [8.008, 0.932, 9.545], [0.192, 10.421, 14.049], [5.338, 8.092, 17.926], [8.16, 5.085, 11.999], [4.663, 5.357, 13.792], [9.132, 2.937, 5.885], [0.816, 5.0, 5.808], [6.099, 10.469, 8.031], [2.267, 7.965, 10.188], [6.217, 2.586, 6.155], [9.75, 4.507, 8.274], [3.97, 0.993, 21.99], [9.269, 3.171, 7.489], [0.504, 5.069, 7.406], [4.152, 6.164, 6.097], [0.719, 6.55, 5.244], [4.559, 9.388, 10.157], [3.755, 4.588, 6.327], [2.47, 4.722, 12.491], [2.544, 9.824, 8.402], [3.454, 4.271, 7.891], [0.739, 8.911, 12.054], [7.463, 6.754, 8.413], [4.255, 0.764, 11.875], [6.762, 0.096, 11.715], [3.888, 0.28, 6.407], [4.923, 3.544, 5.829], [3.362, 8.729, 9.279], [9.679, 10.195, 7.684], [9.461, 7.952, 22.036], [3.096, 2.707, 23.768], [10.87, 2.699, 23.963], [4.5, 7.949, 24.258], [3.128, 0.95, 25.719], [8.38, 0.951, 25.719], [8.063, 9.693, 21.528], [0.37, 4.196, 18.314], [10.864, 6.196, 23.967], [8.374, 4.45, 25.734], [10.5, 7.672, 17.79], [4.787, 8.979, 15.609], [2.978, 3.091, 17.624], [0.544, 6.43, 11.426], [9.747, 4.446, 24.258], [3.124, 4.448, 25.728], [0.689, 0.944, 25.778], [5.26, 4.936, 17.509], [3.087, 6.193, 23.771], [2.063, 5.074, 20.466], [8.337, 6.193, 23.773], [0.557, 5.822, 16.8], [8.347, 2.709, 23.772], [10.871, 9.694, 23.959], [6.641, 2.374, 18.163], [1.986, 7.779, 21.634], [1.838, 2.698, 25.35], [8.377, 7.947, 25.724], [8.616, 9.538, 16.302], [5.935, 7.953, 25.788], [8.172, 6.266, 21.533], [10.559, 0.983, 20.219], [7.22, 4.386, 21.132], [9.387, 9.833, 19.994], [4.5, 4.45, 24.258], [7.089, 2.702, 25.355], [5.616, 9.698, 23.966], [9.612, 5.967, 20.103], [9.551, 0.975, 22.092], [0.98, 4.166, 15.664], [2.035, 1.253, 15.864], [1.531, 10.233, 20.632], [4.127, 4.46, 22.234], [0.685, 7.947, 25.783], [5.623, 7.945, 20.149], [5.94, 0.95, 25.78], [9.752, 7.945, 24.255], [5.933, 4.45, 25.787], [3.073, 9.544, 21.648], [4.506, 0.952, 24.254], [3.125, 7.946, 25.725], [7.084, 6.199, 25.358], [5.621, 2.702, 23.965], [8.154, 2.716, 21.736], [5.613, 6.201, 23.972], [10.699, 4.274, 20.319], [3.094, 9.697, 23.77], [3.28, 6.233, 21.651], [3.619, 4.725, 18.645], [2.589, 5.896, 17.384], [1.837, 9.694, 25.35], [1.287, 2.55, 20.916], [8.346, 9.697, 23.771], [1.07, 2.61, 17.097], [0.683, 4.445, 25.784], [9.757, 0.946, 24.253], [7.087, 9.698, 25.352], [7.028, 1.078, 21.54], [9.638, 4.374, 22.152], [1.833, 6.194, 25.354], [7.184, 6.642, 19.584], [3.154, 2.81, 21.597], [5.874, 6.213, 11.573], [8.964, 6.327, 14.23], [4.599, 6.566, 15.887], [10.725, 1.087, 18.203], [4.376, 6.258, 19.966], [3.332, 2.974, 14.206], [6.795, 9.462, 14.409], [10.902, 8.029, 20.047], [6.965, 7.914, 21.777], [7.414, 4.448, 18.613], [4.85, 3.357, 12.144], [8.261, 1.212, 16.896], [8.029, 7.732, 17.508], [0.937, 2.257, 14.033], [2.779, 8.806, 17.196], [4.169, 3.078, 19.96], [4.642, 10.734, 17.605], [8.87, 8.537, 13.296], [4.192, 9.441, 20.056], [4.476, 1.994, 16.103], [9.358, 0.191, 11.803], [5.433, 0.996, 19.721], [9.951, 2.153, 15.782], [6.873, 9.547, 19.807], [4.446, 7.912, 22.109], [8.329, 2.502, 11.609], [0.786, 9.446, 16.229], [6.543, 1.065, 15.338], [7.026, 7.174, 15.241], [9.228, 2.736, 19.996]]}, "run_times": ["melt and quench of 2 cells with the learned potential PET-MAD, 64 runs (174 atoms): 2,395 to 6,739 s each on 4 vCPUs (AMD EPYC, Intel Xeon).", "r²SCAN relaxation, 128 runs (174 atoms): 139 to 1,175 s each on 16 vCPUs (AMD EPYC, Intel Xeon).", "HSE06 single point, 4 runs (174 atoms): 492 to 1,382 s each on 16 vCPUs (AMD EPYC, Intel Xeon)."]}